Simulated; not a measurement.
{"formula": "Ga(NH3)F3", "space_group": "Aem2", "property": "dielectric response", "method": {"name": "r²SCAN perturbation theory for the field, and r²SCAN+rVV10 finite displacements for the vibrations, at 0 K", "program": "dft", "known_error": "In our tests against measurements, in r²SCAN, electronic permittivities of main-group and closed-shell compounds were typically 4% too high (65 crystals), but no tested crystal was molecular or hydrogen-bonded."}, "notes": ["Harmonic stretches of bonds to H lie several per cent above the real ones.", "The indices and the reflectance, at normal incidence, hold well below the gap and above the vibrations, and the polarisability is by Clausius and Mossotti's relation. A single permittivity is a mean over directions, and the single index and the reflectance follow from the mean electronic permittivity. The principal indices are listed lowest first, and the birefringence is their spread.", "Tensors have x along a and y in the plane of a and b, and a Born tensor is that of the atom at its site's listed position, with a row for each direction of the field. An element's sites are numbered in the structure's order.", "The listed frequencies are harmonic, at Γ and transverse, with each degenerate set given once, and a negative one is imaginary. Stability away from Γ wasn't calculated.", "The remaining notes are on the crystal's structure and ground state.", "The gap in r²SCAN+rVV10 is typically 20 to 30% too narrow, by our tests."], "structure": {"cell": {"a": 5.416, "b": 5.428, "c": 9.566}, "sites": [["Ga", "4c", 0.2514, 0.25, 0], ["N", "4c", 0.2022, 0.25, 0.2038], ["H", "4c", 0.0198, 0.25, 0.2319], ["H", "8d", 0.2813, 0.0981, 0.2481], ["F", "4a", 0, 0, 0.4765], ["F", "4b", 0.5, 0, 0.0175], ["F", "4c", 0.2951, 0.25, 0.8087]], "relaxed_in": "r²SCAN+rVV10", "starting_structure": "a measured one from the Crystallography Open Database"}, "values": {"static_permittivity": null, "electronic_permittivity": 2.29, "ionic_permittivity": null, "refractive_index": 1.51, "principal_refractive_indices": [1.507, 1.514, 1.515], "birefringence": 0.008, "reflectance_below_the_gap": 0.042, "electronic_polarisability_Å3_per_formula_unit": 5.04, "static_permittivity_tensor": null, "electronic_permittivity_tensor": [[2.27, 0, 0], [0, 2.29, 0], [0, 0, 2.29]], "born_charges_e": [{"site": "Ga", "mean": 3.13, "tensor": [[3.23, 0, 0.15], [0, 3.23, 0], [-0.01, 0, 2.93]]}, {"site": "N", "mean": -0.85, "tensor": [[-0.8, 0, 0.08], [0, -0.83, 0], [0.1, 0, -0.91]]}, {"site": "H1", "mean": 0.41, "tensor": [[0.63, 0, -0.08], [0, 0.26, 0], [-0.24, 0, 0.34]]}, {"site": "H2", "mean": 0.4, "tensor": [[0.32, -0.03, -0.02], [-0.07, 0.56, -0.05], [0.04, -0.16, 0.31]]}, {"site": "F1", "mean": -1.17, "tensor": [[-1.29, 0.6, 0], [0.65, -1.35, 0], [0, 0, -0.87]]}, {"site": "F2", "mean": -1.18, "tensor": [[-1.39, 0.69, 0], [0.67, -1.34, 0], [0, 0, -0.8]]}, {"site": "F3", "mean": -1.14, "tensor": [[-1.02, 0, -0.1], [0, -1.09, 0], [-0.04, 0, -1.31]]}], "infrared_active_frequencies_cm-1": [-57, 95, 152, 155, 165, 184, 195, 223, 242, 267, 273, 279, 282, 321, 359, 415, 416, 499, 512, 513, 548, 551, 618, 796, 808, 820, 1346, 1379, 1619, 1626, 1644, 3342, 3356, 3424, 3446, 3452], "permittivity_that_each_adds": null, "other_optical_frequencies_cm-1": [126, 156, 193, 264, 312, 336, 847, 1706, 3458], "highest_polar_longitudinal_frequency_cm-1": 3475}, "ground_state": {"method": "r²SCAN+rVV10", "program": "dft", "energy_above_hull_meV_per_atom": 0, "magnetic_order": "none"}, "notes_on_the_results": {"notes": ["Light that passes straight through the layers has indices of 1.507 and 1.514, which differ by 0.008.", "The static permittivity is too unsure to count as a result. A vibration at Γ is imaginary, at 57i cm⁻¹, so in r²SCAN+rVV10 the crystal would distort, unless zero-point motion or heat holds it. The ions' response holds only at a minimum. Moving the atoms along the vibration at 57i cm⁻¹ would lower the space group to Pc. From the electrons and the real vibrations alone, the static permittivity would be 6.09 along a, 6.80 along b and 4.45 along c, with a mean of 5.78.", "The lowest optical vibration's kinetic energy is 100% F, and the highest one's 92% H.", "By site, the lowest vibration's kinetic energy is 55% F2 and 45% F1."]}, "run_times": {"this_property": ["r²SCAN+rVV10 finite-difference Γ-point phonons with their ground state (16 atoms, 72 k-points): 55 s on 16 vCPUs (AMD EPYC).", "r²SCAN DFPT permittivity and Born charges with their ground state (16 atoms, 72 k-points, further k-points of its own for the field's response): 9 s on 16 vCPUs (AMD EPYC).", "Together these used 17 vCPU-minutes."]}}